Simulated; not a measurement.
{"series": "O between two crystals of NiAl(110)", "what_changes": "its amount", "about": "These values are gathered from the members' own records, and the series may have further members that aren't given here. A pair of members is compared in the methods that have both. The methods disagree on it if two put it in opposite orders, each by more than any stated margin, and it's otherwise too close to tell if one is within that margin. Signs are counted likewise. A percentage is null where the mean size is within the margin. Agreement between methods doesn't show that they're right.", "quantities": [{"quantity": "the specific resistance at 300 K, in fΩ m²", "methods_and_checks": ["Landauer transmission at zero bias between perfect leads, by plane-wave DFT, with every method on one structure. The value is 1/G − (1/G₁ + 1/G₂)/2, where G₁ and G₂ are the ballistic conductances of the two leads alone. A join with foreign atoms is in the lowest form that was found with the conductors' faces free to rearrange, and not as a process would leave it. Leads of one conductor are aligned or twinned, so their clean join has no ordinary grain boundary and little or no resistance, whereas two conductors' has its own. Its values can differ twofold between nearly tied forms, or between repeats. This method missed its lab check. On sharp joins of 27 pairs of elemental metals, the main method differed from the resistances measured in cold, mostly sputtered multilayers by a factor of 1.8 on average, with 16 too high, and several off by over threefold. A magnet counted by a quarter of the sum of its two spins' resistances. Without the 4 pairs that mix most in those samples the mean factor was 1.6. Where two pairs' measurements differ by over 75%, it ordered them rightly 83% of the time. Through a layer of h-BN it was many orders of magnitude under the one measurement, whose transferred sheet may not have been in clean contact. We found no usable measurement for a conducting liner, a residue or a compound's join."], "members": [{"member": "about 3 O atoms per nm²", "note": "It has 3.4 per nm². From the bottom up, the repeat's layers of atoms around the O are 5 Al + 5 Ni / 5 Al + 5 Ni / 4 Al + 4 Ni + 2 O / 5 Al + 5 Ni / 5 Al + 5 Ni, with 2.0, 2.0, 2.0 and 2.0 Å between their mean heights. The plane there that the fewest bonds between the leads' atoms cross has 89% as many as in the lower crystal, counting a bond as fading from 2.55 to 2.85 Å. Other forms, in r²SCAN: 0.665 (0.01 J/m² higher, and with moments of up to 0.3 μB) and 0.842 (0.07 J/m² higher)."}, {"member": "about 7.5 O atoms per nm²", "note": "It has 6.9 per nm². From the bottom up, the repeat's layers of atoms around the O are 5 Al + 5 Ni / 4 Al + 3 Ni / 4 O / 4 Al + 3 Ni / 6 Ni + 4 Al, with 2.0, 1.0, 1.0 and 2.0 Å between their mean heights. The plane there that the fewest bonds between the leads' atoms cross has 52% as many as in the lower crystal, counting a bond as fading from 2.55 to 2.85 Å. Other forms, in r²SCAN: 1.63 (0.06 J/m² higher) and 1.78 (0.07 J/m² higher).", "r²SCAN": 1.76, "PBEsol": 1.7, "LAK": 1.83}, {"member": "about 15 O atoms per nm²", "note": "It has 15.5 per nm². From the bottom up, the repeat's layers of atoms around the O are 8 Ni + 2 Al / 5 Al / 9 O / 5 Al / 7 Ni + 3 Al, with 2.0, 1.0, 0.9 and 2.1 Å between their mean heights. The plane there that the fewest bonds between the leads' atoms cross has 5% as many as in the lower crystal, counting a bond as fading from 2.55 to 2.85 Å. Other forms, in r²SCAN: 10.8 (0.02 J/m² higher) and 9.87 (0.02 J/m² higher).", "r²SCAN": 9.15, "PBEsol": 7.68, "LAK": 9.97}, {"member": "about 28 O atoms per nm²", "note": "It has 27.6 per nm². From the bottom up, the repeat's layers of atoms around the O are 8 Ni + 2 Al / 4 Al / 16 O + 6 Al (over 3.1 Å) / 4 Al / 9 Ni + 1 Al, with 2.0, 2.2, 2.2 and 2.0 Å between their mean heights. The plane there that the fewest bonds between the leads' atoms cross has 4% as many as in the lower crystal, counting a bond as fading from 2.55 to 2.85 Å. r²SCAN's resistance is with spin, and with moments of up to 0.5 μB at or near the join. Without spin the same structure has 171 fΩ m² (1% more). PBEsol and LDA lost those moments, which may be an artefact of r²SCAN, so the value without spin is the one to compare across methods. In r²SCAN, PBEsol and LDA: under 1% of the channels pass, so this is tunnelling, for which the method gives only trends and orders of magnitude. In PBEsol and LDA: some or all of the moments that the run started with faded. The largest moment between the leads is 0.5 μB in r²SCAN, 0.0 μB in PBEsol and 0.0 μB in LDA. Other forms, in r²SCAN: 164 (0.03 J/m² higher) and 101 (0.05 J/m² higher, and with no moments).", "r²SCAN": 169.0, "PBEsol": 122.0, "LDA": 121.0}]}, {"quantity": "the least work of separation that was found, with the foreign atoms free to take either face, in J/m²", "methods_and_checks": ["Plane-wave DFT, at 0 K, with the other methods as single points. A join with foreign atoms is in the lowest form that was found with the conductors' faces free to rearrange, and not as a process would leave it. Leads of one conductor are aligned or twinned, so their clean join has no ordinary grain boundary and little or no resistance, whereas two conductors' has its own. Its values can differ twofold between nearly tied forms, or between repeats. The work of separation is the least that was found for a cut at the join, with the foreign atoms free to take any place on either face, so a fast crack may need more. The leads' atoms only relax after each such move, though that can rebuild a face. None comes from or goes to the bulk on parting, so the faces keep any vacancies of the join. Works of adhesion missed our lab check, on 12 similar pairs, nearly all with Cu. Clean cells at 0 K differed from the measurements, most of which were made hot, by 99% of their size on average (10 too high)."], "members": [{"member": "about 3 O atoms per nm²", "note": "It has 3.4 per nm². From the bottom up, the repeat's layers of atoms around the O are 5 Al + 5 Ni / 5 Al + 5 Ni / 4 Al + 4 Ni + 2 O / 5 Al + 5 Ni / 5 Al + 5 Ni, with 2.0, 2.0, 2.0 and 2.0 Å between their mean heights. The plane there that the fewest bonds between the leads' atoms cross has 89% as many as in the lower crystal, counting a bond as fading from 2.55 to 2.85 Å.", "r²SCAN": 2.88, "PBEsol": 3.02, "RPBE": 2.24}, {"member": "about 7.5 O atoms per nm²", "note": "It has 6.9 per nm². From the bottom up, the repeat's layers of atoms around the O are 5 Al + 5 Ni / 4 Al + 3 Ni / 4 O / 4 Al + 3 Ni / 6 Ni + 4 Al, with 2.0, 1.0, 1.0 and 2.0 Å between their mean heights. The plane there that the fewest bonds between the leads' atoms cross has 52% as many as in the lower crystal, counting a bond as fading from 2.55 to 2.85 Å. On parting, 3 Al + 2 Ni of the leads moved by over 1 Å (up to 1.7), and the work includes whatever that rebuilding gains.", "r²SCAN": 2.81, "PBEsol": 2.86, "RPBE": 2.13}, {"member": "about 15 O atoms per nm²", "note": "It has 15.5 per nm². From the bottom up, the repeat's layers of atoms around the O are 8 Ni + 2 Al / 5 Al / 9 O / 5 Al / 7 Ni + 3 Al, with 2.0, 1.0, 0.9 and 2.1 Å between their mean heights. The plane there that the fewest bonds between the leads' atoms cross has 5% as many as in the lower crystal, counting a bond as fading from 2.55 to 2.85 Å. On parting, 3 Al of the leads moved by over 1 Å (up to 1.6), and the work includes whatever that rebuilding gains.", "r²SCAN": 2.19, "PBEsol": 2.21, "RPBE": 1.51}, {"member": "about 28 O atoms per nm²", "note": "It has 27.6 per nm². From the bottom up, the repeat's layers of atoms around the O are 8 Ni + 2 Al / 4 Al / 16 O + 6 Al (over 3.1 Å) / 4 Al / 9 Ni + 1 Al, with 2.0, 2.2, 2.2 and 2.0 Å between their mean heights. The plane there that the fewest bonds between the leads' atoms cross has 4% as many as in the lower crystal, counting a bond as fading from 2.55 to 2.85 Å. On parting, 10 Al of the leads moved by over 1 Å (up to 3.0), and the work includes whatever that rebuilding gains.", "r²SCAN": 2.2, "PBEsol": 2.27, "RPBE": 1.52}], "agreement": {"margin": 0.05, "all methods": {"on_each_member's_sign": {"agree": 4, "disagree": 0}, "on_each_pair's_order": {"agree": 5, "disagree": 0, "too_close_to_tell": 1}}, "PBEsol against r²SCAN": {"on_each_member's_sign": {"agree": 4, "disagree": 0}, "on_each_pair's_order": {"agree": 5, "disagree": 0, "too_close_to_tell": 1}, "mean_difference": 0.07, "mean_absolute_difference_as_percent_of_the_mean_size": 2.8, "mean_absolute_difference_in_changes_between_members_as_percent_of_their_mean_size": 14.2}, "RPBE against r²SCAN": {"on_each_member's_sign": {"agree": 4, "disagree": 0}, "on_each_pair's_order": {"agree": 5, "disagree": 0, "too_close_to_tell": 1}, "mean_difference": -0.67, "mean_absolute_difference_as_percent_of_the_mean_size": 26.6, "mean_absolute_difference_in_changes_between_members_as_percent_of_their_mean_size": 4.5}}}]}